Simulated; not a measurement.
{"formula": "MoSe2", "space_group": "P-6m2", "property": "electric field gradients and quadrupole couplings", "method": {"name": "r²SCAN+rVV10", "program": "dft", "known_error": "In our tests on 74 crystals, 83 quadrupole couplings of various elements lay typically 10% from the measured ones, and within 25% four times in five, though small ones can be far off."}, "notes": ["The gradients are for atoms at rest. Vzz is the tensor's principal value of largest size. A coupling is the size of eQVzz/h, for the isotope's tabulated quadrupole moment Q (Stone, IAEA, INDC(NDS)-0833, 2021). A site's number counts its element's sites in the structure's order."], "caution": "The crystal's structure or ground state is in some doubt; see the notes after the results.", "values": {"sites": {"Mo1": {"Vzz_1e21_V_per_m2": -7.14, "asymmetry": 0.0, "Vzz_axis": "along c", "isotope": "95Mo", "quadrupole_coupling_size_MHz": 3.8, "highest_NQR_line_MHz": 1.14}, "Mo2": {"Vzz_1e21_V_per_m2": -7.06, "asymmetry": 0.0, "Vzz_axis": "along c", "isotope": "95Mo", "quadrupole_coupling_size_MHz": 3.76, "highest_NQR_line_MHz": 1.13}, "Se1": {"Vzz_1e21_V_per_m2": -10.4, "asymmetry": 0.0}, "Se2": {"Vzz_1e21_V_per_m2": -10.9, "asymmetry": 0.0}, "Se3": {"Vzz_1e21_V_per_m2": -10.5, "asymmetry": 0.0}}}, "structure": {"cell": {"a": 3.304, "c": 20.25}, "sites": [["Mo", "1a", 0, 0, 0], ["Mo", "2h", "1/3", "2/3", 0.3233], ["Se", "2g", 0, 0, 0.2414], ["Se", "2g", 0, 0, 0.4051], ["Se", "2h", "1/3", "2/3", 0.0819]], "relaxed_in": "r²SCAN+rVV10", "starting_structure": "a calculated one from the Alexandria database"}, "ground_state": {"method": "r²SCAN+rVV10", "program": "dft", "energy_above_hull_meV_per_atom": 8, "magnetic_order": "none"}, "notes_on_the_results": {"notes": ["By Löwdin's projections, Mo1's d orbitals hold 5.24 electrons, and dxy + dx²−y² − (dxz + dyz)/2 − dz² is +0.01, with z along the axis of Vzz; Mo2's d orbitals hold 5.24 electrons, and dxy + dx²−y² − (dxz + dyz)/2 − dz² is +0.01, with z along the axis of Vzz. These counts move charge from anions to cations, so they compare only between sites with like neighbours, and to about 0.03 electron. A positive imbalance makes Vzz more positive, but uneven p orbitals, which aren't counted, often outweigh it.", "The remaining notes are on the crystal's structure and ground state.", "The crystal lies 8 meV per atom above another structure of this formula, one from the Materials Project in space group R3m.", "At its size, the gap in r²SCAN+rVV10 is typically 20 to 40% too narrow, by our tests, and can be under half the real one."]}, "run_times": {"this_property": ["r²SCAN+rVV10 single point with electric field gradients (9 atoms, 242 k-points): 14 s on 4 vCPUs (AMD EPYC).", "r²SCAN+rVV10 single point (9 atoms, 242 k-points): 23 s on 4 vCPUs (AMD EPYC).", "Together these used 2.5 vCPU-minutes."]}}